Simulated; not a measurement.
{"reaction": "Sr(OiPr)2 → Sr(OiPr) + OiPr", "what": "Loss of OiPr from diisopropoxostrontium as a radical, in the gas", "ligands": {"OiPr": "isopropoxo"}, "about": "Each species is calculated as one uncharged molecule in vacuum, in its lowest form found, whatever its form in a real solid, liquid or vapour. Molecules are chosen to fill series, and some have never been made.", "series": ["Loss of OiPr from M(OiPr)2 as a radical, in the gas", "Loss of X from SrX2 as a radical, in the gas"], "method": {"program": "The DFT code, in Gaussian basis sets, with all electrons and scalar relativity (X2C).", "structures": "Shapes, conformers and spins were searched with the learned potential OrbMol-v2. The lowest few of each spin were then relaxed in PBE0-D3(BJ), which also gave the harmonic vibrations. That used x2c-TZVPPall on C and H, and the energies' basis on other atoms.", "energies": "Single points on those structures, each with a search for lower electronic states, in x2c-TZVPPall (quadruple zeta from K on) with added diffuse functions, and with no counterpoise correction. Open shells are unrestricted, and so is a singlet where that lowers it. Each species has the spin that is lowest in ωB97M-V, which is the main method. ωB97M(2) is a double hybrid.", "CCSD(T)": "On restricted Hartree–Fock orbitals, in x2c-TZVPPall, plus MP2's change on going to x2c-QZVPPall with added diffuse functions. Hf to Hg instead have cc-pwCVTZ-PP and cc-pwCVQZ-PP, with core potentials. The valence is correlated, with any shells just under it, and the rest is frozen. It isn't extrapolated to a complete basis.", "thermal_terms": "An ideal gas at 1 bar, of rigid rotors with PBE0-D3(BJ)'s unscaled harmonic vibrations. The entropy of modes under about 100 cm⁻¹ is damped by Grimme's formula. Only one conformer counts, so entropies and free energies of floppy molecules are rough. All the methods share these terms, and the spin–orbit shift.", "charges_and_bond_orders": "Intrinsic charges and spin populations come from the DFT code's own form of intrinsic atomic orbitals, and bond orders are Wiberg–Mayer indices in similar orbitals.", "spin_orbit_coupling": "Its shift is that of self-consistent two-component PBE0, in a triple-zeta basis with spin–orbit core potentials on heavy atoms. A light degenerate radical has its first-order lowering instead, and a free F, Cl or Br atom has its hydride's shift plus that lowering (an atom's from the DFT code's built-in PBE atom)."}, "check_against_measurements": "This reaction counts as unchecked, as the check had too few cases like it. On 36 measured main-group bond enthalpies (nearly all to H, halogens or alkyls, and none of them to Ga or In), ωB97M-V is off by a mean of 10 kJ/mol (3.1%), and passes the marks that were set beforehand.", "check_of_the_search": "Of 139 random reactions that were searched again, with 2.5 times the effort and other random starts, 0 of 263 species and 2 of 32 saddles came out over 4 kJ/mol lower. The largest fall in a barrier was 41 kJ/mol (13%). The reaction enthalpies moved by a mean of 0.1 kJ/mol (0.04%). That leaves out 1 whose repeat hadn't ended.", "products_less_reactants": {"enthalpy_at_298_K_kJ_per_mol": {"ωB97M-V": 388.8, "PBE0-D3(BJ)": 362.6, "r²SCAN-D4": 366.5, "ωB97M(2)": 379.1, "CCSD(T)": 392.2}, "agreement": "The 5 values agree on its sign. They span 30 kJ/mol, or 8% of ωB97M-V's.", "its_parts_kJ_per_mol": {"ωB97M-V electronic energy": 395.8, "spin–orbit shift": 0.0, "PBE0-D3(BJ) zero-point energy": -5.4, "heating to 298 K": -1.5}, "PBE0-D3(BJ)_entropy_at_298_K_J_per_mol_K": 155, "ωB97M-V_Gibbs_energy_at_1_bar_kJ_per_mol": {"298 K": 342, "500 K": 308, "700 K": 273}, "D3(BJ)_dispersion's_part_of_PBE0's_value_kJ_per_mol": 3.2}, "the_broken_bond_in_PBE0-D3(BJ)": {"ligand": "OiPr", "distances_Å": {"Sr–O": 2.152}, "bond_order": 0.33, "relaxed_force_constant_N_per_m": 199, "ligand's_intrinsic_charge_e": -0.96, "ligand's_Bader_charge_e": -0.82, "electronic_energy_to_part_the_unrelaxed_fragments_kJ_per_mol": 377, "their_relaxation_afterwards_kJ_per_mol": {"the rest": -3, "the ligand": -6}}, "ceilings_on_the_rate": {"method": "A rough ceiling, as no path was searched: the equilibrium constant, times the rate at which the two products would rejoin if every collision of hard spheres 5 Å across did so, and at most kT/h. A barrier to rejoining, a change of spin or the need to line up makes the real rate lower, perhaps by powers of ten. It's the forward rate alone, in the high-pressure limit, so a small molecule at a reactor's pressure can be far slower, and a surface far faster. The rates aren't checked against measurements, and an error of 10 kJ/mol changes one 8-fold at 300 °C. The methods share their entropies, whose error can be tenfold too, and isn't in the spread.", "200 °C": {"log10_of_the_rate_per_s": {"ωB97M-V": -24.7, "PBE0-D3(BJ)": -21.8, "r²SCAN-D4": -22.2, "ωB97M(2)": -23.6, "CCSD(T)": -25.1}, "spread_across_methods_in_powers_of_ten": 3.3, "in_ωB97M-V": {"set_by": "the products' parting", "ΔH_kJ_per_mol": 387, "log10_of_the_prefactor_of_exp(−ΔH/RT)_per_s": 18.0}}, "300 °C": {"log10_of_the_rate_per_s": {"ωB97M-V": -17.1, "PBE0-D3(BJ)": -14.7, "r²SCAN-D4": -15.1, "ωB97M(2)": -16.3, "CCSD(T)": -17.4}, "spread_across_methods_in_powers_of_ten": 2.7, "in_ωB97M-V": {"set_by": "the products' parting", "ΔH_kJ_per_mol": 385, "log10_of_the_prefactor_of_exp(−ΔH/RT)_per_s": 18.0}}, "400 °C": {"log10_of_the_rate_per_s": {"ωB97M-V": -11.8, "PBE0-D3(BJ)": -9.8, "r²SCAN-D4": -10.1, "ωB97M(2)": -11.1, "CCSD(T)": -12.1}, "spread_across_methods_in_powers_of_ten": 2.3, "in_ωB97M-V": {"set_by": "the products' parting", "ΔH_kJ_per_mol": 384, "log10_of_the_prefactor_of_exp(−ΔH/RT)_per_s": 18.0}}}, "species": [{"species": "Sr(OiPr)2", "name": "diisopropoxostrontium", "formula": "C6H14O2Sr", "spin": "singlet", "starts_relaxed": {"by the learned potential": 32, "by DFT, until clearly higher": 3}, "in_PBE0-D3(BJ)": {"bonds_to_the_centre": [{"ligand": "OiPr", "count": 2, "distances_Å": {"Sr–O": 2.152}, "bond_order": 0.33, "relaxed_force_constant_N_per_m": 199, "ligand's_intrinsic_charge_e": -0.96}], "angles_degrees": {"O–Sr–O": [138]}, "centre's_charge_e": {"intrinsic": 1.92, "Bader": 1.64}, "dipole_moment_D": 4.39, "highest_filled_level_eV": -6.27, "orbital_gap_eV": 4.9, "zero_point_energy_kJ_per_mol": 507.6, "entropy_at_298_K_J_per_mol_K": 500, "strongest_harmonic_infrared_bands_[cm⁻¹,km/mol]": [[1026, 205], [1208, 487], [2913, 202], [3029, 117], [3112, 187]], "atoms_Å": "Sr 0.000 0.000 0.000; C -1.165 3.082 -2.624; C -1.974 2.522 -1.461; C -2.265 3.609 -0.434; O -1.323 1.453 -0.877; H -0.970 2.300 -3.360; H -1.685 3.903 -3.124; H -0.202 3.455 -2.260; H -2.946 2.188 -1.869; H -2.820 4.444 -0.870; H -2.851 3.200 0.392; H -1.325 3.996 -0.028; C 4.097 0.717 -0.583; C 3.486 -0.187 0.480; C 4.058 -1.596 0.384; O 2.108 -0.209 0.376; H 3.689 1.726 -0.502; H 3.859 0.332 -1.579; H 5.185 0.777 -0.489; H 3.779 0.219 1.464; H 5.144 -1.603 0.507; H 3.620 -2.234 1.155; H 3.819 -2.027 -0.592"}}, {"species": "Sr(OiPr)", "name": "isopropoxostrontium", "formula": "C3H7OSr", "spin": "doublet", "⟨S²⟩_in_ωB97M-V": 0.75, "starts_relaxed": {"by the learned potential": 24, "by DFT, until clearly higher": 1}, "in_PBE0-D3(BJ)": {"bonds_to_the_centre": [{"ligand": "OiPr", "count": 1, "distances_Å": {"Sr–O": 2.095}, "bond_order": 0.35, "relaxed_force_constant_N_per_m": 244, "ligand's_intrinsic_charge_e": -0.98}], "centre's_charge_e": {"intrinsic": 0.98, "Bader": 0.81}, "centre's_intrinsic_spin_population": 0.97, "dipole_moment_D": 1.68, "highest_filled_level_eV": -3.69, "orbital_gap_eV": 2.05, "zero_point_energy_kJ_per_mol": 254.2, "entropy_at_298_K_J_per_mol_K": 355, "strongest_harmonic_infrared_bands_[cm⁻¹,km/mol]": [[1031, 90], [1211, 316], [2940, 69], [3113, 81], [3120, 67]], "atoms_Å": "Sr 0.000 0.000 0.000; C 3.041 2.972 0.100; C 1.552 3.093 0.390; C 0.900 4.123 -0.521; O 0.927 1.860 0.259; H 3.556 3.926 0.237; H 3.193 2.642 -0.931; H 3.497 2.235 0.764; H 1.442 3.449 1.428; H 1.009 3.817 -1.566; H 1.354 5.110 -0.402; H -0.166 4.204 -0.299"}}, {"species": "OiPr", "name": "isopropoxyl radical", "formula": "C3H7O", "smiles": "CC(C)[O]", "spin": "doublet", "⟨S²⟩_in_ωB97M-V": 0.754}], "run_times": ["search over shapes, conformers and spins, with the learned potential OrbMol-v2, 3 runs (11 to 23 atoms): 14 to 82 s each on 4 vCPUs (AMD EPYC).", "PBE0-D3(BJ) relaxations and vibrations, in the DFT code (23 atoms): 408 s on 8 vCPUs (AMD EPYC).", "single points in four functionals, with PBE0's charges and bond orders, in the DFT code (23 atoms): 169 s on 8 vCPUs (AMD EPYC).", "PBE0-D3(BJ) relaxations and vibrations, in the DFT code, 2 runs (11 to 12 atoms): 35 to 322 s each on 4 vCPUs (AMD EPYC).", "single points in four functionals, with PBE0's charges and bond orders, in the DFT code, 2 runs (11 to 12 atoms): 49 to 355 s each on 4 vCPUs (AMD EPYC).", "PBE0 single points without and with spin–orbit coupling, in the DFT code (23 atoms): 17 s on 8 vCPUs (AMD EPYC).", "CCSD(T) in a triple-zeta basis, and MP2 in a quadruple-zeta one, in the DFT code (23 atoms): 1,840 s on 32 vCPUs (Intel Xeon).", "PBE0 single points without and with spin–orbit coupling, in the DFT code, 2 runs (11 to 12 atoms): 33 to 81 s each on 4 vCPUs (AMD EPYC).", "CCSD(T) in a triple-zeta basis, and MP2 in a quadruple-zeta one, in the DFT code (12 atoms): 648 s on 16 vCPUs (Intel Xeon).", "CCSD(T) in a triple-zeta basis, and MP2 in a quadruple-zeta one, in the DFT code (11 atoms): 95 s on 8 vCPUs (AMD EPYC).", "PBE0-D3(BJ) single points of the two unrelaxed fragments, in the DFT code (12 atoms): 17 s on 8 vCPUs (AMD EPYC)."]}